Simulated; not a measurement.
{"formula": "Sr8PdZn2", "space_group": "C2/m", "property": "electric field gradients and quadrupole couplings", "method": {"name": "r²SCAN+rVV10", "program": "our DFT code", "known_error": "In our tests on 74 crystals, 83 quadrupole couplings of various elements lay typically 10% from the measured ones, and within 25% four times in five, though small ones can be far off."}, "notes": ["The gradients are for atoms at rest. Vzz is the tensor's principal value of largest size. A coupling is the size of eQVzz/h, for the isotope's tabulated quadrupole moment Q (Stone, IAEA, INDC(NDS)-0833, 2021). A site's number counts its element's sites in the structure's order.", "The gradient at Pd is what is left of large parts that cancel. In our repeats of gradients over 0.3 × 10²¹ V/m² that passed our other checks, our DFT code's and VASP's sizes differed by over a quarter at 3 of 36 sites of Pd and 12 of 55 of Pt."], "caution": "Some of these results are doubtful; see the notes after them.", "values": {"sites": {"Sr1": {"Vzz_1e21_V_per_m2": -2.68, "asymmetry": 0.71, "isotope": "87Sr", "quadrupole_coupling_size_MHz": 19.8, "highest_NQR_line_MHz": 3.15}, "Sr2": {"Vzz_1e21_V_per_m2": 2.87, "asymmetry": 0.69, "isotope": "87Sr", "quadrupole_coupling_size_MHz": 21.1, "highest_NQR_line_MHz": 3.38}, "Sr3": {"Vzz_1e21_V_per_m2": 2.8, "asymmetry": 1.0, "isotope": "87Sr", "quadrupole_coupling_size_MHz": 20.7, "highest_NQR_line_MHz": 3.15}, "Pd": {"Vzz_1e21_V_per_m2": 2.24, "asymmetry": 0.96, "isotope": "105Pd", "quadrupole_coupling_size_MHz": 35.8, "highest_NQR_line_MHz": 9.53}, "Zn": {"Vzz_1e21_V_per_m2": -4.0, "asymmetry": 0.79, "Vzz_axis": "towards a neighbouring Zn", "isotope": "67Zn", "quadrupole_coupling_size_MHz": 11.8, "highest_NQR_line_MHz": 3.23}}}, "structure": {"cell": {"a": 14.779, "b": 8.118, "c": 8.101, "beta": 92.51}, "sites": [["Sr", "4i", 0.1979, 0, 0.119], ["Sr", "4i", 0.2938, 0, 0.6136], ["Sr", "8j", 0.0429, 0.2514, 0.752], ["Pd", "2a", 0, 0, 0], ["Zn", "4i", 0.087, 0, 0.4571]], "relaxed_in": "r²SCAN+rVV10", "starting_structure": "a calculated one from the Alexandria database"}, "ground_state": {"method": "r²SCAN+rVV10", "program": "our DFT code", "energy_above_hull_meV_per_atom": 84, "magnetic_order": "none", "kind_of_order_is_decided_in_this_method": false}, "notes_on_the_results": {"notes": ["At Sr1, Sr2, Sr3 and Pd, a coarser mesh of k-points may change the gradient by up to a quarter, or by 0.04 × 10²¹ V/m² where it is small.", "Where the asymmetry is near 1, Vzz's sign and axis say little.", "The remaining notes are on the crystal's structure and ground state.", "A rougher run with a net moment of 1 μB held in the primitive cell lay 6.8 meV per atom lower, so a state with moments probably lies lower."]}, "run_times": {"this_property": ["Our DFT code, r²SCAN+rVV10 single point with electric field gradients, 2 runs (11 atoms): 18 s (200 k-points) and 33 s (432 k-points) on 16 vCPUs (AMD EPYC)."]}}